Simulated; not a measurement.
{"formula": "HfZr2Ni4Bi2Sb2", "space_group": "I-42m", "property": "Mössbauer parameters", "of": {"nucleus": "121Sb"}, "method": {"name": "r²SCAN", "program": "dft", "known_error": "In our tests its isomer shifts missed 16 measured ones by 0.5 mm/s on average, and its quadrupole couplings missed 83 measured ones of various elements, three of them Sb's, by 10% in the median."}, "notes": ["The parameters are for atoms at rest. Velocities are for the γ ray of 37.13 keV. The coupling is eQVzz, for the ground level's tabulated quadrupole moment Q of −543 mb (Stone, IAEA, INDC(NDS)-0833, 2021).", "The isomer shift is against InSb, from the density at the nucleus by a straight line that is fitted to the measured shifts of 16 sites. In our tests that line put InSb itself at +0.47 mm/s, and not at zero. How well it ranks similar crystals hasn't been tested.", "Spin–orbit coupling is left out, which can move the gradients at and beside Hf, Bi and Sb. In our tests it moved some heavy elements' by next to nothing, and Bi's in Bi₂Se₃ by over half.", "Where the asymmetry is near 1, the signs and Vzz's axis say little."], "caution": "The crystal's structure or ground state is in some doubt; see the notes after the results.", "values": {"sites": {"Sb": {"isomer_shift_mm_per_s": 2.18, "quadrupole_coupling_mm_per_s": 2.65, "Vzz_1e21_V_per_m2": -6.05, "asymmetry": 0.83, "Vzz_axis": "along c"}}}, "structure": {"cell": {"a": 6.143, "c": 12.02}, "sites": [["Hf", "2a", 0, 0, 0], ["Zr", "4d", 0, 0.5, 0.25], ["Ni", "8i", 0.2359, 0.2359, 0.125], ["Bi", "4e", 0, 0, 0.2683], ["Sb", "4c", 0, 0.5, 0]], "relaxed_in": "r²SCAN", "starting_structure": "a calculated one from the Open Quantum Materials Database"}, "ground_state": {"method": "r²SCAN", "program": "dft", "energy_above_hull_meV_per_atom": 14, "magnetic_order": "none"}, "notes_on_the_results": {"notes": ["By Löwdin's projections, Sb's valence shell holds 1.57 s and 3.82 p electrons, of which the p orbital along the axis of Vzz holds 1.28 electrons, and the two across it 1.27 each on average. These counts move charge from anions to cations, so they compare only between sites with like neighbours, and to about 0.03 electron. In our tests an imbalance of under 0.2 electron followed the gradient poorly. In a few test crystals an s electron was worth about −19 mm/s of shift, and a p electron +1.", "The remaining notes are on the crystal's structure and ground state.", "Without spin–orbit coupling, a narrow gap in r²SCAN of a compound of Sb, Te, Hg or Tl can be too wide as well as too narrow."]}, "run_times": {"this_property": ["r²SCAN single point with electric field gradients (11 atoms, 200 k-points): 30 s on 4 vCPUs (AMD EPYC).", "r²SCAN single point (11 atoms, 200 k-points): 41 s on 4 vCPUs (AMD EPYC).", "Together these used 4.7 vCPU-minutes."]}}